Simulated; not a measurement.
{"formula": "Ca6MnO8", "space_group": "Fm-3m", "property": "phonon spectrum", "method": {"name": "harmonic phonons by finite displacements in r²SCAN+U", "program": "The DFT code for the forces and phonopy 4.13 for the interpolation, with our own scripts for the force constants and sums", "known_error": "In our tests of r²SCAN on magnetic insulators, mostly with a U, the highest optical frequency at Γ, without any longitudinal shift, was typically 1% from the measured one and at worst 35% (17 crystals), and the entropy, which lacks the spins' part, up to 22% too low (4)."}, "notes": ["The force constants are from frozen waves at 4 distinct wavevectors, on a superlattice that is at least 13 Å across.", "Its magnetic state has less symmetry than its space group, as has any distortion that comes with it, which can split modes, and where it makes two kinds of one named point, the softer is listed.", "The LO–TO splitting is from Born charges and ε∞ found by perturbation theory with PBEsol+U, on the crystal as relaxed in PBEsol+U, with a U of 3.9 eV on Mn, so the longitudinal modes and the highest frequency are less sure than the rest.", "The optical frequencies at Γ are without the shift of the longitudinal modes.", "The sums over the modes are given whether or not the crystal survives to each temperature, and leave out anharmonicity, thermal expansion and the spins' part.", "An instability between the calculated wavevectors could be missed, as could a weak one to a uniform strain.", "The Debye temperature is that of a Debye spectrum with the same mean frequency, and can lie far from the usual one, which rests on the sound waves.", "The dispersion's lines are in the reciprocal axes of the conventional cell, and run from Γ up to the wave that doubles the primitive cell. A point with * is interpolated, which is least sure for the lowest branches, and can make a real mode imaginary. At ζ = 0 the longitudinal modes have their shift for that direction. The moments make some equivalent directions unlike. Each line is only one of those, and its indices don't say which.", "The remaining notes are on the crystal's structure and ground state.", "In our tests on oxides, the gap in r²SCAN with a U missed measured ones by 0.5 eV on average, and was about as often too wide as too narrow.", "r²SCAN+U can choose the wrong magnetic order, or give one to a crystal that really has none."], "structure": {"cell": {"a": 9.379}, "sites": [["Ca", "24d", 0, 0.25, 0.25], ["Mn", "4a", 0, 0, 0], ["O", "8c", 0.25, 0.25, 0.25], ["O", "24e", 0.2106, 0, 0]], "relaxed_in": "r²SCAN+U (U = 1.7 eV on Mn)", "starting_structure": "a calculated one, made by putting other elements into a structure from the Materials Project or the Crystallography Open Database and relaxing it with the learned potential PET-OMat"}, "values": {"has_imaginary_modes": false, "highest_frequency_cm-1": 580, "optical_frequencies_at_gamma_cm-1": [139, 139, 139, 193, 193, 193, 213, 213, 213, 218, 218, 264, 264, 264, 313, 313, 313, 335, 335, 335, 361, 361, 361, 371, 371, 371, 372, 372, 375, 375, 375, 409, 416, 416, 416, 455, 455, 455, 517, 517, 517, 525], "highest_longitudinal_frequency_at_gamma_cm-1": 579, "frequencies_at_zone_boundary_cm-1": {"L": [114, 114, 138, 153, 153, 187, 187, 191, 196, 239, 239, 241, 241, 244, 261, 261, 263, 283, 283, 326, 328, 331, 331, 344, 363, 363, 368, 368, 377, 377, 378, 387, 387, 389, 402, 413, 413, 441, 478, 478, 480, 481, 515, 561, 579], "X": [120, 120, 146, 150, 150, 203, 203, 206, 206, 216, 226, 231, 239, 247, 270, 270, 279, 279, 298, 312, 324, 324, 334, 345, 366, 366, 366, 370, 370, 374, 384, 384, 394, 398, 410, 419, 419, 427, 427, 490, 507, 515, 515, 535, 540]}, "dispersion_cm-1": {"(ζ, 0, 0)": {"ζ = 0": [0, 0, 0, 139, 139, 139, 193, 193, 193, 213, 213, 218, 218, 218, 264, 264, 278, 313, 313, 335, 335, 335, 337, 361, 361, 371, 371, 371, 372, 372, 375, 375, 375, 402, 409, 416, 416, 440, 455, 455, 517, 517, 517, 525, 579], "ζ = 1/2*": [79, 79, 136, 144, 150, 150, 192, 192, 211, 217, 220, 220, 229, 239, 255, 255, 298, 303, 303, 329, 329, 330, 335, 365, 365, 365, 366, 370, 370, 379, 382, 386, 386, 395, 396, 406, 406, 445, 445, 457, 516, 519, 519, 532, 567], "ζ = 1": [120, 120, 146, 150, 150, 203, 203, 206, 206, 216, 226, 231, 239, 247, 270, 270, 279, 279, 298, 312, 324, 324, 334, 345, 366, 366, 366, 370, 370, 374, 384, 384, 394, 398, 410, 419, 419, 427, 427, 490, 507, 515, 515, 535, 540]}, "(ζ, ζ, 0)": {"ζ = 0": [0, 0, 0, 139, 139, 139, 193, 193, 193, 213, 213, 218, 218, 218, 264, 264, 278, 313, 313, 335, 335, 335, 337, 361, 361, 371, 371, 371, 372, 372, 375, 375, 375, 402, 409, 416, 416, 440, 455, 455, 517, 517, 517, 525, 579], "ζ = 1/2*": [112, 116, 142, 146, 157, 189, 191, 193, 202, 208, 215, 234, 246, 247, 261, 266, 284, 291, 292, 324, 329, 329, 330, 343, 365, 367, 367, 370, 373, 377, 383, 386, 387, 387, 403, 403, 427, 440, 447, 478, 481, 502, 538, 539, 569], "ζ = 1": [120, 120, 146, 150, 150, 203, 203, 206, 206, 216, 226, 231, 239, 247, 270, 270, 279, 279, 298, 312, 324, 324, 334, 345, 366, 366, 366, 370, 370, 374, 384, 384, 394, 398, 410, 419, 419, 427, 427, 490, 507, 515, 515, 535, 540]}, "(ζ, ζ, ζ)": {"ζ = 0": [0, 0, 0, 139, 139, 139, 193, 193, 193, 213, 213, 218, 218, 218, 264, 264, 278, 313, 313, 335, 335, 335, 337, 361, 361, 371, 371, 371, 372, 372, 375, 375, 375, 402, 409, 416, 416, 440, 455, 455, 517, 517, 517, 525, 579], "ζ = 1/4*": [72, 72, 119, 138, 149, 149, 192, 197, 197, 219, 219, 225, 225, 230, 264, 264, 282, 302, 302, 331, 331, 332, 332, 364, 364, 366, 366, 367, 374, 374, 375, 391, 393, 393, 401, 404, 404, 436, 458, 458, 508, 508, 520, 543, 580], "ζ = 1/2": [114, 114, 138, 153, 153, 187, 187, 191, 196, 239, 239, 241, 241, 244, 261, 261, 263, 283, 283, 326, 328, 331, 331, 344, 363, 363, 368, 368, 377, 377, 378, 387, 387, 389, 402, 413, 413, 441, 478, 478, 480, 481, 515, 561, 579]}}, "density_of_states": {"bin_width_cm-1": 40, "percent_of_modes": [0, 1, 2, 8, 8, 9, 9, 6, 10, 24, 8, 5, 5, 5, 1]}, "mean_frequency_cm-1": 325, "mean_frequency_by_element_cm-1": {"Ca": 242, "Mn": 310, "O": 389}, "debye_temperature_of_the_mean_frequency_K": 623, "widest_gap_cm-1": 0, "zero_point_energy_meV_per_atom": 60.4, "vibrational_free_energy_meV_per_atom": {"50 K": 60, "100 K": 60, "200 K": 52, "298 K": 37, "600 K": -47, "1000 K": -214}, "vibrational_entropy_J_per_K_mol_atoms": {"50 K": 0.5, "100 K": 3.1, "200 K": 11.0, "298 K": 18.3, "600 K": 33.8, "1000 K": 46.1}, "isochoric_heat_capacity_J_per_K_mol_atoms": {"50 K": 1.5, "100 K": 6.9, "200 K": 16.1, "298 K": 20.1, "600 K": 23.6, "1000 K": 24.4}, "isochoric_specific_heat_at_298_K_J_per_g_K": 0.713, "mean_on_site_force_constant_N_per_m": {"Ca": 156, "Mn": 368, "O": 151}, "rms_displacement_along_one_axis_at_298_K_Å": {"Ca": 0.072, "Mn": 0.056, "O": 0.073}, "rms_displacement_along_one_axis_at_0_K_Å": {"Ca": 0.045, "Mn": 0.035, "O": 0.055}}, "ground_state": {"method": "r²SCAN+U", "program": "dft", "energy_above_hull_meV_per_atom": 19, "magnetic_order": "antiferromagnetic"}, "notes_on_the_results": {"notes": ["The zone's boundary is listed only where a wave doubles the cell. The softest mode there has 64% of its kinetic energy on Ca, 22% on O and 15% on Mn, and moves the atoms mostly across the wavevector. Ca moves furthest.", "The spectrum has no gap wider than 6 cm⁻¹.", "The forces are those of its calculated antiferromagnetic order at 0 K."]}, "run_times": {"this_property": ["r²SCAN+U single point (30 atoms, 32 k-points, spin-polarised): 36 s on 4 vCPUs (AMD EPYC).", "r²SCAN+U single point, 41 runs (spin-polarised): from 13 s (30 atoms, 32 k-points) to 35 s (60 atoms, 16 k-points) on 16 vCPUs, summing to 16 min.", "PBEsol+U single point, 2 runs (30 atoms, spin-polarised): 18 s (36 k-points) and 25 s (96 k-points) on 4 vCPUs (AMD EPYC).", "PBEsol+U relaxation (30 atoms, 36 k-points, spin-polarised, 5 steps): 14 s on 16 vCPUs (AMD EPYC).", "PBEsol+U single point with band energies, 2 runs (30 atoms, 96 k-points, spin-polarised): 21 s (bands at 11 k-points) and 32 s (bands at 42 k-points) on 16 vCPUs (AMD EPYC).", "PBEsol+U DFPT permittivity and Born charges with their ground state (30 atoms, 36 k-points, further k-points of its own for the field's response, spin-polarised): 47 s on 16 vCPUs (AMD EPYC).", "phonopy, phonon spectrum and thermal properties from given force constants (15 atoms): 5 s on 4 vCPUs (AMD EPYC).", "phonopy, phonon density of states from given force constants (15 atoms): 3 s on 4 vCPUs (AMD EPYC).", "phonopy, phonon dispersion from given force constants (15 atoms): 2 s on 4 vCPUs (AMD EPYC).", "Together these used 4.9 vCPU-hours."]}}